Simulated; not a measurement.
{"formula": "NaZnSc(SO4)3", "space_group": "R3c", "property": "refractive index and optical absorption", "method": {"name": "r²SCAN by independent particles, moved to HSE06's gap, without excitons, local fields, phonons or spin–orbit coupling", "program": "dft", "known_error": "In our tests on 54 crystals with direct gaps over 1.2 eV, it missed the refractive index measured below the gap by 3% on average, while Abbe numbers were about a quarter too high, and absorption near the edge was often only half the measured."}, "notes": ["The onsets share the error of HSE06's gap. In our tests on 19 crystals other than halides to which it gave over 6 eV, HSE06 missed the measured gap, mostly an edge of absorption, by 0.65 eV on average, and was usually too narrow.", "The remaining notes are on the crystal's structure and ground state.", "The gap in r²SCAN is typically 20 to 30% too narrow, by our tests."], "values": {"refractive_index_at_long_wavelengths": 1.59, "electronic_permittivity": 2.53, "refractive_index_at_589_nm": 1.6, "refractive_index_at_589_nm_by_polarisation": {"across c": 1.6, "along c": 1.61}, "birefringence_at_long_wavelengths": 0.009, "birefringence_at_589_nm": 0.009, "abbe_number": 64, "onset_of_direct_absorption_at_1_per_μm_eV": 6.63, "onset_above_band_gap_eV": 0.16, "onset_of_direct_absorption_at_10_per_μm_eV": 6.81, "direct_absorption_at_589_nm_per_μm": 0, "efficiency_of_an_ideal_solar_cell_0.5_μm_thick_by_direct_absorption_percent": 0.0}, "structure": {"cell": {"a": 8.684, "c": 22.08}, "sites": [["Na", "6a", 0, 0, 0.0012], ["Zn", "6a", 0, 0, 0.1465], ["Sc", "6a", 0, 0, 0.3521], ["S", "18b", 0.0047, 0.2985, 0.2469], ["O", "18b", 0.0178, 0.1932, 0.9141], ["O", "18b", 0.0101, 0.2088, 0.1917], ["O", "18b", 0.1383, 0.465, 0.9684], ["O", "18b", 0.1628, 0.4761, 0.2493]], "relaxed_in": "r²SCAN", "starting_structure": "a calculated one from the Materials Project"}, "ground_state": {"method": "r²SCAN", "program": "dft", "energy_above_hull_meV_per_atom": 0, "magnetic_order": "none"}, "notes_on_the_results": {"notes": ["Every transition is moved up by 1.52 eV, which makes the least direct gap 6.46 eV, as in HSE06. That is also its band gap.", "The transition across r²SCAN's least direct gap, at Γ, is forbidden or nearly so: its Kane energy 2|p|²/m is under 0.01 eV. The first transition at that point whose mean Kane energy is 1 eV or more lies 0.79 eV higher.", "Some polarisation reaches 1 per μm at 6.62 eV, and at 6.72 eV all of them do, a spread of 0.10 eV. By axis, it is first reached at 6.62 eV across c and 6.72 eV along c.", "Up to 13 eV, the mean ε₂, smoothed by 0.1 eV, has peaks of 2.0 at 7.3 eV, 1.4 at 9.1 eV and 3.3 at 12.0 eV."]}, "run_times": {"this_property": ["HSE06 single point with band energies (36 atoms, 16 k-points, bands at 2 k-points): 63 s on 16 vCPUs (Intel Xeon).", "r²SCAN single point with independent-particle optics (36 atoms, 50 k-points, 237 bands, k·p interpolation between the k-points): 3.8 min on 4 vCPUs (Intel Xeon).", "r²SCAN single point with independent-particle optics (36 atoms, 50 k-points, 1 k-point for the optics, 77 empty bands): 99 s on 4 vCPUs (Intel Xeon).", "Together these used 38 vCPU-minutes."]}}